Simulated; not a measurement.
{"title": "The residual resistivity of IrAl (CsCl type) with O between the sites, 2.8 for each 100 of all its sites", "composition, at.%": {"Ir": 48.6, "Al": 48.6, "O": 2.8}, "the perfect crystal": "IrAl (CsCl type), Pm-3m (221)", "series": ["The residual resistivity of IrAl (CsCl type) with O between the sites", "The residual resistivity of IrAl (CsCl type) with defects, about 3 for each 100 of all the crystal's sites", "The residual resistivity of conductors with O between the sites, about 3 for each 100 of all the crystal's sites"], "method": "The Kubo–Greenwood formula, summed by our own script on the levels and velocities of plane-wave PAW DFT in VASP 6.6.1, in r²SCAN, PBEsol and LDA, all on structures that PBEsol relaxed at 520 eV on 2×2×2 k-points. Each method has one self-consistent run on each cell, on 8 other inequivalent k-points, at 400 eV, with a Gaussian smearing of 0.1 eV and the PBE PAW datasets O, Al and Ir. The runs have no spin, and no moments were tried. A periodic cell conducts perfectly by itself, so each one's conductivity, as a mean over directions, was summed with an added scattering rate η of 0.1 to 0.5 eV (a Lorentzian's half width), and fitted to 1/(ρ + aη) + cη. The result is the cells' mean ρ, and the extrapolation is our own. The atoms are at rest, so it leaves out phonons, as well as grain boundaries, surfaces, spin–orbit coupling and localisation beyond the cell.", "structures found by": "Three supercells of different shapes each had 106 Ir and 106 Al sites. In each, 6 O atoms were put at random, but at least 2.45 Å apart, on images of one place. That place is the lowest that the learned potential PET-MAD found for a lone one, by relaxing it from 4 holes and points between neighbours. Each cell was shaken and relaxed on PET-MAD, and PBEsol then relaxed its atoms and its cell. The disorder is frozen in, and wasn't annealed. We didn't calculate whether the crystal would hold so much, or would hold it in this form, so a real film may instead have other defects, clusters or a second phase.", "our tests": "We compared about 680 of our results with about 3 defects for each 100 sites, in PBEsol, with the dilute limit by another method and program, which they needn't match exactly. In hosts with ample carriers, about 530 defects with no spin gave a median of 0.99 times that limit, with four fifths between 0.78 and 1.22 times, and all between 0.3 and 2.5. Another 70 weak scatterers, whose limit is under 5 µΩ·cm, gave 0.8 to 2.3 times, and 34 that were run with spin 0.2 to 1.9. In semimetals and other hosts with few carriers, 46 gave 0.1 to 3.3 times. That leaves out the cases that we call unresolved and ten whose guests lay in another place, and no larger amount was compared. The functionals share these errors, so their spread is no bound on them.", "lab check": "This method narrowly passed its lab check on crystals. r²SCAN (or PBEsol, for three with moments) was off by a factor of 1.32 on average, where our limit for passing is 1.35, against the measured residual resistivities of 21 crystals with 2 to 26% of vacancies or solutes. It gave 0.6 to 1.3 times the measured value, but 3.5 times for one nitride whose perfect crystal is unstable. It put in the right order all ten pairs that differ only in amount, and whose measured values differ by over 20%. None had interstitials or exchanged atoms, and none was of NiAl, TiN, Ru, Mo, Rh or Ir.", "doubts": ["Spin–orbit coupling, which these values lack, raised the resistivity of a lone defect of their sort by 19% in our other runs.", "Some of these results are doubtful; see the notes after them."], "results": {"r²SCAN": {"the residual resistivity, in µΩ·cm": 99.0, "the same from each cell alone, µΩ·cm": [101, 124, 71.7], "the same from η of 0.2 to 0.6 eV, µΩ·cm": 115, "the same for the perfect crystal, which should give zero, µΩ·cm": 1.2, "states at the Fermi level, per eV and atom": 0.22, "the perfect crystal's states there": 0.18}, "PBEsol": {"the residual resistivity, in µΩ·cm": 90.9, "the same from each cell alone, µΩ·cm": [104, 98.3, 70.2], "the same from η of 0.2 to 0.6 eV, µΩ·cm": 106, "the same for the perfect crystal, which should give zero, µΩ·cm": 1.9, "states at the Fermi level, per eV and atom": 0.24, "the perfect crystal's states there": 0.19}, "LDA": {"the residual resistivity, in µΩ·cm": 88.4, "the same from each cell alone, µΩ·cm": [105, 92.2, 67.8], "the same from η of 0.2 to 0.6 eV, µΩ·cm": 103, "the same for the perfect crystal, which should give zero, µΩ·cm": 2.2, "states at the Fermi level, per eV and atom": 0.24, "the perfect crystal's states there": 0.19}}, "the methods' range, as % of their mean": 11, "the resistivity over the number of defects for each 100 of all the sites, µΩ·cm": {"r²SCAN": 35, "PBEsol": 32, "LDA": 31}, "the relaxed cells, in PBEsol": {"density, g/cm³": 13.3, "the perfect crystal's density, g/cm³": 13.6, "swelling over the perfect crystal with as many sites, % by volume (unsure by 0.5 points or more)": 2.4, "a guest's mean number of host atoms within 1.25 times its distance from the second nearest": {"Al": 2.1, "Ir": 2.0}, "the largest principal strain of any cell against the perfect crystal, at equal volumes, % (unsure by up to 2 points)": 1.9, "rms move of the atoms from their sites, Å": 0.13, "shortest and typical distance from an atom of the first element to the nearest of the second, Å": {"O–O": [2.38, 4.72], "O–Al": [1.78, 1.81], "O–Ir": [2.01, 2.04], "Al–Al": [2.73, 2.94], "Al–Ir": [2.37, 2.53], "Ir–Ir": [2.74, 2.96]}}, "the first cell": {"vectors, Å": [[-0.002, -11.914, 6.113], [3.005, -5.961, -12.237], [15.047, 2.985, 3.063]], "atoms, Å": [["O", 15.03, -4.4, 2.3], ["O", 16.53, -5.97, -0.63], ["O", 5.84, -0.48, -1.55], ["O", 14.43, -8.97, 7.63], ["O", 10.53, 0.02, 0.82], ["O", 7.58, -14.87, -3.77], ["Al", 4.53, -10.44, -7.63], ["Al", 4.53, -16.34, -4.57], ["Al", 4.5, -13.45, -4.64], ["Al", 4.46, -13.38, -1.52], ["Al", 4.59, -10.47, -4.62], ["Al", 4.59, -10.45, -1.55], ["Al", 4.47, -10.38, 1.39], ["Al", 4.49, -10.44, 4.52], ["Al", 4.54, -7.44, -7.59], ["Al", 4.58, -7.43, -4.59], ["Al", 4.56, -7.4, -1.5], ["Al", 4.48, -7.43, 1.46], ["Al", 4.52, -7.48, 4.51], ["Al", 4.48, -4.49, -7.57], ["Al", 4.52, -4.47, -4.58], ["Al", 4.52, -4.43, -1.5], ["Al", 4.52, -4.45, 1.55], ["Al", 7.54, -10.44, -7.64], ["Al", 4.48, -13.43, 1.45], ["Al", 4.39, -1.56, -1.51], ["Al", 4.48, -1.47, 1.64], ["Al", 7.4, -16.42, -4.62], ["Al", 7.55, -13.37, -4.75], ["Al", 7.55, -13.46, -1.55], ["Al", 7.56, -10.47, -4.58], ["Al", 7.56, -10.46, -1.6], ["Al", 7.55, -10.39, 1.4], ["Al", 7.45, -10.38, 4.42], ["Al", 7.55, -7.43, -7.6], ["Al", 7.55, -7.45, -4.56], ["Al", 7.54, -7.43, -1.54], ["Al", 7.51, -7.43, 1.49], ["Al", 7.51, -7.47, 4.52], ["Al", 10.52, -13.52, -4.63], ["Al", 7.55, -4.44, -7.59], ["Al", 7.53, -4.45, -4.55], ["Al", 7.49, -4.41, -1.5], ["Al", 7.53, -4.43, 1.55], ["Al", 7.53, -4.48, 4.6], ["Al", 7.54, -13.43, 1.47], ["Al", 7.42, -1.5, -1.59], ["Al", 7.59, -1.4, 1.63], ["Al", 10.53, -7.44, -7.57], ["Al", 10.58, -4.46, -10.64], ["Al", 10.62, -13.38, -1.45], ["Al", 10.53, -10.48, -4.6], ["Al", 10.54, -10.45, -1.57], ["Al", 10.51, -10.44, 1.48], ["Al", 10.49, -10.48, 4.54], ["Al", 10.53, -7.46, -4.55], ["Al", 10.5, -7.44, -1.53], ["Al", 10.49, -7.43, 1.51], ["Al", 10.5, -7.47, 4.57], ["Al", 13.53, -13.48, -4.61], ["Al", 10.61, -4.52, -7.49], ["Al", 10.53, -4.46, -4.53], ["Al", 10.49, -4.42, -1.48], ["Al", 10.51, -4.42, 1.54], ["Al", 10.54, -4.47, 4.6], ["Al", 10.53, -1.48, -4.58], ["Al", 10.5, -1.41, -1.53], ["Al", 10.55, -1.54, 1.68], ["Al", 13.55, -7.45, -7.56], ["Al", 10.54, 1.6, 1.64], ["Al", 13.56, -13.41, -1.51], ["Al", 13.53, -10.47, -4.6], ["Al", 13.53, -10.45, -1.56], ["Al", 13.54, -10.43, 1.49], ["Al", 13.57, -10.43, 4.44], ["Al", 13.54, -7.48, -4.55], ["Al", 13.47, -7.49, -1.58], ["Al", 13.44, -7.52, 1.52], ["Al", 13.48, -7.49, 4.56], ["Al", 13.46, -7.42, 7.63], ["Al", 13.57, -4.48, -7.55], ["Al", 13.53, -4.47, -4.53], ["Al", 13.48, -4.43, -1.54], ["Al", 13.4, -4.42, 1.48], ["Al", 13.57, -4.47, 4.6], ["Al", 16.57, -10.46, -4.59], ["Al", 13.55, -1.49, -4.59], ["Al", 13.61, -1.49, -1.61], ["Al", 13.58, -1.4, 1.54], ["Al", 13.54, -1.41, 4.72], ["Al", 13.46, 1.38, 1.59], ["Al", 16.55, -4.47, -7.53], ["Al", 16.52, -13.37, -1.47], ["Al", 16.55, -10.44, -1.54], ["Al", 16.53, -10.42, 1.46], ["Al", 1.56, -13.44, 1.42], ["Al", 16.56, -7.44, -4.54], ["Al", 16.54, -7.52, -1.62], ["Al", 1.5, -10.46, -1.61], ["Al", 1.55, -10.43, 1.45], ["Al", 1.5, -10.44, 4.53], ["Al", 16.57, -4.49, -4.53], ["Al", 16.52, -4.41, -1.58], ["Al", 1.59, -7.39, -1.61], ["Al", 1.46, -7.43, 1.5], ["Al", 4.48, -13.44, -7.69], ["Al", 16.55, -1.51, -4.59], ["Al", 1.51, -4.48, -4.59], ["Al", 1.46, -4.41, -1.55], ["Al", 1.54, -4.39, 1.62], ["Al", 1.5, -1.49, -1.54], ["Al", 4.57, -7.41, -10.61], ["Ir", 3.0, -11.92, -9.12], ["Ir", 3.03, -5.93, -11.85], ["Ir", 2.98, -14.92, -6.13], ["Ir", 2.91, -14.89, -3.03], ["Ir", 3.02, -11.93, -6.12], ["Ir", 3.03, -11.89, -3.1], ["Ir", 3.02, -11.92, -0.09], ["Ir", 3.03, -11.91, 2.99], ["Ir", 3.03, -8.92, -9.1], ["Ir", 3.09, -8.95, -6.12], ["Ir", 3.4, -8.94, -3.02], ["Ir", 2.96, -8.92, -0.08], ["Ir", 3.0, -8.93, 2.95], ["Ir", 3.02, -5.97, -9.04], ["Ir", 3.02, -5.97, -6.07], ["Ir", 3.03, -5.96, -3.06], ["Ir", 2.98, -5.9, 0.01], ["Ir", 3.01, -5.95, 3.06], ["Ir", 3.0, -3.0, -6.14], ["Ir", 3.03, -2.98, -3.08], ["Ir", 3.02, -2.95, 0.05], ["Ir", 2.97, 0.01, -0.03], ["Ir", 5.98, -14.9, -6.28], ["Ir", 5.69, -14.9, -2.94], ["Ir", 6.03, -11.94, -6.16], ["Ir", 6.04, -11.99, -3.11], ["Ir", 6.05, -11.92, -0.15], ["Ir", 6.0, -11.86, 2.61], ["Ir", 6.04, -8.92, -9.11], ["Ir", 6.08, -8.95, -6.11], ["Ir", 6.15, -8.94, -3.06], ["Ir", 6.04, -8.92, -0.07], ["Ir", 5.99, -8.93, 2.9], ["Ir", 6.01, -8.96, 5.9], ["Ir", 6.01, -5.92, -9.07], ["Ir", 6.05, -5.96, -6.06], ["Ir", 6.03, -5.95, -3.03], ["Ir", 6.01, -5.94, 0.0], ["Ir", 6.01, -5.95, 3.03], ["Ir", 6.03, -2.99, -6.09], ["Ir", 6.0, -2.99, -3.11], ["Ir", 6.01, -2.96, 0.11], ["Ir", 6.03, -2.97, 3.11], ["Ir", 5.96, 0.04, 0.41], ["Ir", 9.39, -14.9, -2.82], ["Ir", 9.05, -11.93, -6.16], ["Ir", 9.07, -11.98, -3.08], ["Ir", 9.05, -11.92, -0.06], ["Ir", 8.99, -11.9, 2.93], ["Ir", 9.05, -8.95, -6.09], ["Ir", 9.07, -8.95, -3.07], ["Ir", 9.03, -8.93, -0.06], ["Ir", 9.01, -8.92, 2.97], ["Ir", 8.98, -8.97, 6.05], ["Ir", 9.04, -5.91, -9.0], ["Ir", 9.04, -5.96, -6.03], ["Ir", 9.01, -5.94, -3.03], ["Ir", 8.97, -5.93, 0.0], ["Ir", 9.01, -5.95, 3.05], ["Ir", 9.05, -2.99, -6.02], ["Ir", 9.01, -2.96, -3.02], ["Ir", 9.0, -2.91, 0.02], ["Ir", 9.02, -2.97, 3.11], ["Ir", 8.71, 0.04, -0.26], ["Ir", 12.12, -14.91, -2.96], ["Ir", 12.03, -11.95, -6.13], ["Ir", 12.05, -11.95, -3.09], ["Ir", 12.05, -11.91, -0.02], ["Ir", 12.02, -11.92, 2.96], ["Ir", 12.04, -8.96, -6.09], ["Ir", 12.03, -8.96, -3.07], ["Ir", 11.99, -8.96, -0.04], ["Ir", 11.98, -8.96, 2.99], ["Ir", 11.99, -8.98, 6.0], ["Ir", 12.04, -5.97, -8.95], ["Ir", 12.06, -5.97, -5.98], ["Ir", 11.99, -5.95, -3.01], ["Ir", 11.88, -5.95, 0.02], ["Ir", 12.01, -5.96, 3.07], ["Ir", 12.02, -5.98, 6.1], ["Ir", 12.06, -2.98, -6.04], ["Ir", 12.01, -2.96, -3.04], ["Ir", 12.02, -2.89, -0.01], ["Ir", 12.08, -2.95, 3.13], ["Ir", 12.36, 0.02, -0.18], ["Ir", 12.07, 0.01, 3.26], ["Ir", 15.04, -14.9, -2.95], ["Ir", 15.03, -11.93, -3.08], ["Ir", 15.01, -11.92, -0.03], ["Ir", 15.08, -11.95, 2.98], ["Ir", 15.05, -8.96, -6.07], ["Ir", 15.03, -8.97, -3.08], ["Ir", 15.01, -8.94, -0.07], ["Ir", 15.06, -9.03, 2.93], ["Ir", 15.12, -8.96, 5.72], ["Ir", 15.05, -5.96, -6.01], ["Ir", 14.98, -5.97, -3.07], ["Ir", 14.62, -6.02, -0.01], ["Ir", 15.01, -6.28, 3.05], ["Ir", 15.03, -5.99, 6.09], ["Ir", 15.04, -2.99, -6.06], ["Ir", 15.04, -3.0, -3.1], ["Ir", 15.03, -2.95, -0.11], ["Ir", 15.05, -2.59, 3.23], ["Ir", 15.15, 0.05, -0.09], ["Ir", 15.09, 0.16, 3.16]]}, "notes_on_the_results": {"doubts": ["In r²SCAN the cells differ so much that the value is over 15% unsure."]}, "run_times": ["relaxations with the learned potential PET-MAD, and not DFT, 5 runs (55 to 218 atoms): 30 to 1,386 s each on 4 vCPUs (AMD EPYC).", "PBEsol relaxation, in VASP, 6 runs (212 to 218 atoms): 1,059 to 9,355 s each on 32 vCPUs (AMD EPYC).", "r²SCAN single point with optical matrix elements, in VASP, 6 runs (212 to 218 atoms): 1,613 to 4,068 s each on 32 vCPUs (AMD EPYC, Intel Xeon).", "PBEsol single point with optical matrix elements, in VASP, 6 runs (212 to 218 atoms): 1,468 to 2,051 s each on 32 vCPUs (AMD EPYC, Intel Xeon).", "LDA single point with optical matrix elements, in VASP, 6 runs (212 to 218 atoms): 1,101 to 2,900 s each on 32 vCPUs (AMD EPYC, Intel Xeon)."]}